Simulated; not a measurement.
{"formula": "BaYBr5", "space_group": "C2/c", "property": "effective masses", "method": {"name": "r²SCAN+rVV10 without spin–orbit coupling or phonons, as the bare bands' conductivity masses, averaged over each edge's carriers at 300 K", "program": "The DFT code and BoltzTraP2 26.3.1", "known_error": "We have no test on bands as narrow as its holes', whose masses depend strongly on the functional, and whose real carriers often hop as small polarons, while in our tests the electrons' masses of 12 semiconductors were 8% off HSE06's."}, "notes": ["A carrier's mass is the harmonic mean over directions.", "The distance to the next band is the least at one k-point, among the states within 0.1 eV of the edge.", "Coordinates of k are in the reciprocal axes of the conventional cell.", "The remaining notes are on the crystal's structure and ground state.", "The gap of a halide in r²SCAN+rVV10 is typically 25 to 35% too narrow, by our tests."], "caution": "Some of these results are doubtful; see the notes after them.", "structure": {"cell": {"a": 11.865, "b": 7.919, "c": 11.216, "beta": 112.33}, "sites": [["Ba", "4e", 0, 0.4811, 0.25], ["Y", "4a", 0, 0, 0], ["Br", "4e", 0, 0.0604, 0.25], ["Br", "8f", 0.1066, 0.317, 1.0218], ["Br", "8f", 0.2177, 0.1556, 0.6309]], "relaxed_in": "r²SCAN+rVV10", "starting_structure": "a calculated one from the Materials Project"}, "values": {"electron_mass_mₑ": 1.9, "electron_masses_by_direction_mₑ": {"along c": 0.82, "along b": 4.5, "normal to the bc plane": 9.6}, "electron_density_of_states_mass_mₑ": 3.9, "effective_density_of_conduction_states_at_300_K_per_cm3": 1.9e+20, "conduction_bottom_at": "zone-boundary point k = (0.5, 0.5, 0)", "distance_to_the_next_conduction_band_eV": 0.09, "hole_mass_mₑ": 3.8, "hole_masses_by_direction_mₑ": {"at 18° from a": 1.8, "along b": 9.4, "at 18° from the normal to the ab plane": 9.6}, "hole_density_of_states_mass_mₑ": 8.1, "effective_density_of_valence_states_at_300_K_per_cm3": 5.8e+20, "valence_top_at": "near k = (0.12, 0, 0.3)", "distance_to_the_next_valence_band_eV": 0.0}, "ground_state": {"method": "r²SCAN+rVV10", "program": "dft", "energy_above_hull_meV_per_atom": 85, "magnetic_order": "none"}, "notes_on_the_results": {"notes": ["With spin–orbit coupling the valence top is at Γ, so the holes' masses may differ from these.", "The remaining notes are on the crystal's structure and ground state.", "The crystal's relaxation moved far from the starting structure.", "Another structure of this formula, one from the Materials Project in space group C2/c too but with its atoms arranged differently, lies 71 meV per atom below the crystal."]}, "run_times": {"this_property": ["r²SCAN+rVV10 single point with band energies, 6 runs (14 atoms, 24 k-points): from 12 s (bands at 39 k-points) to 44 s (bands at 320 k-points) on 16 vCPUs (Intel Xeon), summing to 2.6 min.", "BoltzTraP2, band interpolation and Boltzmann transport (14 atoms, 8 bands, 623 irreducible k-points): 17 s on 4 vCPUs (Intel Xeon).", "Together these used 42 vCPU-minutes."]}}